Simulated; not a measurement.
{"formula": "CuN3", "space_group": "I4_1/amd", "property": "an insulator's quasiparticle gap, as photoemission measures it", "method": {"name": "G₀W₀, starting from the crystal as relaxed in r²SCAN", "program": "dft", "settings": {"start": "HSE06"}, "as_run": ["G₀W₀ from HSE06, by the DFT code, on the structure that r²SCAN relaxed in the DFT code, with the screening's full dependence on frequency and without spin–orbit coupling or phonons."], "by_quantity": ["band gap, least direct gap: G₀W₀ from HSE06"], "in_general": "One step of many-body perturbation theory corrects a starting functional's band edges for screened exchange and correlation. Excitons, phonons and spin–orbit coupling, which usually lower absorption edges, are left out. Started from r²SCAN it averaged 0.1 eV above 24 simple solids' measured gaps, and started from HSE06 0.3, scattering by 0.2. Those tests extrapolated the basis, where this calculation takes the DFT code's correction for it, and their errors needn't hold where compact d or f levels form a band edge. The DFT code calculates the quasiparticle levels. Our own scripts extrapolate them in k-points, apply the DFT code's correction for the incomplete basis, interpolate the corrections onto the crystal's denser bands, and for heavy atoms may estimate spin–orbit coupling from its effect in r²SCAN."}, "notes": ["G₀W₀ from HSE06, by the DFT code, on the structure that r²SCAN relaxed in the DFT code, with the screening's full dependence on frequency and without spin–orbit coupling or phonons."], "caution": "Some of these results are doubtful; see the notes after them.", "values": {"band_gap_by_G₀W₀_from_HSE06_in_eV": 3.41, "least_direct_gap_by_G₀W₀_from_HSE06_in_eV": 3.41, "excess_of_the_least_direct_gap_over_the_band_gap_by_G₀W₀_from_HSE06_in_eV": 0}, "structure": {"origin_choice": 2, "cell": {"a": 8.355, "c": 5.779}, "sites": [["Cu", "8c", 0, 0, 0], ["N", "8d", 0, 0, 0.5], ["N", "16h", 0, 0.0562, 0.6864]], "relaxed_in": "r²SCAN", "starting_structure": "a measured one from the Crystallography Open Database"}, "notes_on_the_results": {"notes": ["Band gap by G₀W₀: 3.41 eV, direct, at Γ.", "In HSE06, G₀W₀'s two edge states lie 2.35 eV apart. With bare exact exchange in place of HSE06's exchange and correlation they would lie 10.1 eV apart, so screening takes back 6.7 eV. The quasiparticles' weights Z are 0.75 at the top and 0.81 at the bottom.", "Convergence: 64 k-points, with the screening and the empty bands cut off at 100 eV, give an unconverged 2.90 eV between the final edge states. Extrapolating the mesh, from 27 and 64 points, changes that by −0.01 eV. The DFT code's own correction for the incomplete basis, taken from two further runs on that finer mesh, one without it and one with it and with the program's own choice of bands and screening cutoff, changes those states' separation by +0.52 eV. The numerical error is about ±0.25 eV, mostly from the basis. That error's share from the basis isn't measured for this crystal, but is taken as 40% of the correction, and at least 0.25 eV.", "The compact d levels of Cu converge very slowly with the basis in GW, so where they form a band edge, the gap rests on the DFT code's correction for that basis, and may be off by a few tenths of an eV. Spin–orbit coupling changes r²SCAN's gap by under 0.02 eV."], "on_the_method": {"caveats": ["The compact d levels of Cu converge very slowly with the basis in GW, so where they form a band edge, the gap rests on the DFT code's correction for that basis, and may be off by a few tenths of an eV.", "The numerical error is about ±0.25 eV, mostly from the basis. That error's share from the basis isn't measured for this crystal, but is taken as 40% of the correction, and at least 0.25 eV."], "uncertainty_of_the_calculation": {"band gap": "0.25 eV"}}}, "run_times": {"this_calculation": ["G₀W₀@HSE06 quasiparticle energies with their ground state (16 atoms, 3×3×3 k-mesh, 526 bands, 100 eV screening cutoff): 10 min on 4 vCPUs (AMD EPYC).", "G₀W₀@HSE06 quasiparticle energies with their ground state (16 atoms, 4×4×4 k-mesh, 526 bands, 100 eV screening cutoff): 6.0 min on 16 vCPUs (AMD EPYC).", "G₀W₀@HSE06 quasiparticle energies without the basis correction, with their ground state (16 atoms, 4×4×4 k-mesh, 526 bands, 100 eV screening cutoff): 2.0 min on 16 vCPUs (Intel Xeon).", "G₀W₀@HSE06 quasiparticle energies with the basis correction, with their ground state (16 atoms, 4×4×4 k-mesh, 345 bands, 100 eV screening cutoff): 1.8 min on 16 vCPUs (Intel Xeon).", "r²SCAN single point with band energies (16 atoms, 45 k-points, bands at 5 k-points): 4 s on 4 vCPUs (AMD EPYC).", "r²SCAN+SOC single point with band energies (16 atoms, 45 k-points, with a search for the band edges over many further k-points): 37 s on 16 vCPUs (AMD EPYC).", "Together these used 3.4 vCPU-hours."]}}